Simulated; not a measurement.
{"formula": "Pd8Au2B", "space_group": "Imm2", "property": "optical response and colour of a metal", "method": {"name": "r²SCAN", "program": "dft", "known_error": "In our tests on 21 metals, its reflectance near 633 nm missed the measured one by 4 percentage points in the median, but by 19 to 28 in copper, TiN and AuAl₂, and in an earlier test by 38 in VN."}, "notes": ["The spectrum is that of independent particles, without local fields or spin–orbit coupling. The free electrons' damping isn't calculated, but taken as 0.1 eV. The transitions between bands are smeared by 0.1 eV, and their lifetimes, which would smooth peaks and dips, are left out.", "A reflectance is a flat surface's at normal incidence, and the colour is that of its mirror reflection in daylight. They and ε are means over polarisations. The film is free-standing and has that mean ε, and the sunlight is AM1.5G. The sphere is far smaller than the wavelength, and a value for a range is a mean over photon energy.", "The lowest plasmon is taken as the first energy at which ε₁ rises through zero with an ε₂ under 2, or under 5 if that zero is sharp."], "values": {"unscreened_plasma_energy_of_free_electrons_eV": 4.0, "least_unscreened_plasma_energy_over_polarisations_eV": 3.33, "polarisation_of_plasmon_and_onset": "along a", "lowest_plasmon_eV": null, "interband_onset_eV": null, "reflectance_percent": {"450 nm": 56, "550 nm": 59, "633 nm": 60, "650 nm": 61}, "permittivity_at_633_nm": {"ε1": -6.3, "ε2": 19}, "interband_ε2": {"0.5 eV": 112, "0.75 eV": 55, "1 eV": 39, "1.25 eV": 30, "1.5 eV": 25, "2 eV": 19, "3 eV": 12, "5 eV": 5.2}, "plasmonic_quality_−ε1/ε2_at_633_nm": 0.32, "colour_CIELAB": {"L*": 81, "a*": 0, "b*": 2, "C*": 2}, "sunlight_absorbed_by_an_opaque_piece_percent": 35, "daylight_through_a_10_nm_film_percent": 24, "width_of_hyperbolic_range_eV": 0.0, "absorption_of_a_small_sphere_in_water_um2_per_um3": {"400 to 700 nm": 17, "700 to 1350 nm": 4.7}, "mean_interband_ε2_from_800_to_2500_nm": 46}, "structure": {"cell": {"a": 5.508, "b": 12.652, "c": 4.706}, "sites": [["Pd", "4c", 0.2514, 0, 0], ["Pd", "4d", 0, 0.1905, 0.0009], ["Pd", "8e", 0.2498, 0.1126, 0.5044], ["Au", "4d", 0, 0.3084, 0.5018], ["B", "2a", 0, 0, 0.3386]], "relaxed_in": "r²SCAN", "starting_structure": "a calculated one from the Alexandria database"}, "ground_state": {"method": "r²SCAN", "program": "dft", "energy_above_hull_meV_per_atom": 48, "magnetic_order": "none"}, "notes_on_the_results": {"notes": ["The free electrons' plasma energy is 4.00 eV (4.8 along a, 3.7 along b and 3.3 along c). The plasmon is given for light polarised along a, where the crystal conducts best. That polarisation's ε₁ first rises through zero at 7.51 eV, but with an ε₂ of 2.9 that is too damped to count as a plasmon. With such a loss a zero counts only if its width is under a fifth of its energy, and this one's width is 4.52 eV. That polarisation has no plasmon up to 24 eV.", "For light polarised along a, the ε₂ of the transitions between bands is already over 1 at 0.3 eV, the lowest energy that is looked at, so no onset is given.", "At 633 nm, depending on the polarisation, it reflects 60% along a, 61% along b and 59% along c, a contrast of 2 points.", "The absorption of a small sphere of it in water has no strong, clear peak between 0.5 and 5 eV, but rises to 91 μm² per μm³ by 5 eV. The sphere's plasmon needs ε₁ near −3.5 and a small ε₂.", "From 7.10 eV to 7.51 eV, ε₁ is negative for one polarisation and positive for another, and that is the widest of several such stretches. But to count as hyperbolic it has to be larger in size than ε₂ in both, and no such range is 0.05 eV wide. Within that stretch it comes nearest at 7.34 eV, where ε is −0.22 + 3.0i along a, 0.20 + 2.9i along b and −0.20 + 3.0i along c."]}, "run_times": {"this_property": ["r²SCAN single point with independent-particle optics (11 atoms, 432 k-points, 185 bands, k·p interpolation between the k-points): 7.8 min on 4 vCPUs (Intel Xeon)."]}}